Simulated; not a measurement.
{"material": "amorphous SiO₂/largely crystalline HfO₂ with an oxide layer of 50% La and 50% Na", "family": "dipole layers between amorphous silica and largely crystalline hafnia", "design": {"dopant": "Na", "codopant": "La", "share": 50}, "added_cations_1e14_per_cm2": {"La": 3.63, "Na": 3.63}, "method": "Learned potentials made this structure. NEP89 quenched the two films, and PET-MAD relaxed them, and then, with every mass set to 25 u, melted the middle of the stack at 5000 K, held it at 3200 K for 4.5 ps, cooled it to 1400 K in 9 ps and then to 100 K, and relaxed it. r²SCAN at 500 eV (PAW, Γ point, dipole correction) then relaxed it for up to 12 steps, towards 0.12 eV/Å. Atoms tagged 0 stayed where the potentials put them, and those tagged 2 moved as one body. The undoped stacks' and crystalline oxides' values were calculated beforehand in the DFT code, with the same PAW files. A threshold shift is the vacuum step of a blank, which is the same stack with a layer of HfO₂, less this stack's.", "check_against_measurements": "This method missed its check: for six elements, differences between mean shifts were 0.32 V off, where 0.25 was allowed and predicting no change gives 0.44. That supports a large change's direction, and not its size. The other quantities are unchecked. No measured shift was compared for Na.", "limits": "There is no silicon channel, gate metal or fixed charge, and the layer was put at the interface by hand. The potentials have no explicit long-range electrostatics. PET-MAD's energies favour large dipoles more than r²SCAN's do, so it probably exaggerates differences between layers. The slab's free faces can set its gap. The melt's height is fixed by an assumed volume for each oxide, which the added thickness mostly repeats.", "note": "This is one small glass. Its step scatters from glass to glass by 0.6 to 1.2 V, depending on the layer, so only the mean of many is a prediction. A state's shares are as the DFT code divides it among the atoms, and another division would give other shares.", "zero_of_the_shifts": "The blank only adds HfO₂ to HfO₂, which should shift nothing, yet its vacuum step lies 0.26 ± 0.05 V from that of the stack with no layer, for an unknown cause. So the zero of these shifts is unsure by about that much, and those from the blank were mostly more negative than the measured ones.", "threshold_shift_of_all_cells_V": {"mean": -1.167, "standard_error": 0.083, "cells": 125, "mean_from_the_stack_with_no_layer": -0.897}, "r2SCAN": {"vacuum_step_hafnia_less_silica_eV": -0.468, "slab_gap_eV": 4.015, "highest_filled_state_shares": {"O": 0.9, "Si": 0.02, "Hf": 0.0, "La": 0.07, "Na": 0.01}, "lowest_empty_state_shares": {"O": 0.38, "Si": 0.0, "Hf": 0.61, "La": 0.0, "Na": 0.0}, "threshold_shift_V": -1.208, "largest_force_left_eV_per_angstrom": 0.088, "dopants": {"La": {"effective_coordination_number": 4.82, "oxygen_bond_angstrom": 2.385, "share_of_its_oxygens_on_Si": 0.68, "share_of_its_oxygens_on_Hf": 0.42}, "Na": {"effective_coordination_number": 3.91, "oxygen_bond_angstrom": 2.375, "share_of_its_oxygens_on_Si": 0.69, "share_of_its_oxygens_on_Hf": 0.44}}, "Si_O_Si_bridges": 38, "oxygens_on_one_Si": 20, "O_O_bonds": 0}, "structure_from_the_learned_potentials": {"cell_angstrom": [10.5, 10.5, 29.0], "elements": "O O O O Si O O Si Si Si O O Si O O O O Si Si O O O O O Si Si O Si O O O O O Si Si Si O Si Si Si Si O O O O O O Si O O O O O O O O O O Si Si Si O O Si O O Si O O O Si O O O Hf O O Hf O O O Hf O O Hf O Hf Hf O O O O Hf Hf Hf O O O Hf Hf O O O O O O O Hf Hf Hf Hf O O Hf Hf O O O O Hf O O Hf Hf O Hf O Hf O O O Hf O O O O O O Hf O O O O O O La La La Na Na La O O O O O Na O Na O", "tags": "0100101111100111011011101001101010000000011100100110101000010000011011102121121212222122211211122112222222111111122211111211211212121212222212111111111111111111", "positions_angstrom": [[6.782, 2.084, 7.514], [9.836, 7.36, 10.578], [2.41, 1.189, 8.312], [6.141, 0.869, 5.275], [3.773, 8.772, 14.754], [6.708, 7.78, 6.543], [5.594, 8.065, 11.634], [2.402, 0.493, 18.678], [9.65, 4.197, 12.429], [6.005, 9.086, 12.828], [3.886, 7.178, 14.508], [4.824, 8.987, 5.396], [7.979, 6.825, 6.961], [6.849, 10.43, 12.267], [4.725, 6.02, 10.058], [8.495, 4.407, 13.537], [10.348, 5.186, 8.196], [2.246, 0.522, 9.766], [8.404, 7.571, 9.929], [9.706, 1.882, 7.917], [8.878, 0.816, 10.351], [4.598, 9.547, 13.492], [9.327, 4.3, 10.838], [5.014, 4.557, 7.712], [7.486, 0.015, 10.758], [10.426, 5.354, 6.581], [1.465, 5.712, 6.129], [0.843, 1.924, 11.761], [2.129, 9.423, 9.382], [2.702, 5.34, 8.407], [1.842, 3.165, 11.279], [10.083, 3.88, 6.024], [0.376, 5.263, 12.589], [9.359, 0.531, 8.751], [7.016, 2.098, 5.902], [4.957, 0.007, 6.003], [5.346, 5.989, 5.453], [6.513, 0.741, 8.371], [1.21, 9.049, 8.035], [5.143, 7.518, 6.063], [9.977, 2.309, 6.37], [7.27, 6.45, 10.374], [1.561, 0.906, 12.755], [8.11, 9.695, 16.694], [9.336, 6.486, 6.086], [7.905, 10.429, 8.39], [3.413, 1.141, 10.714], [2.366, 6.455, 7.28], [0.948, 1.643, 6.036], [7.052, 8.542, 13.966], [6.267, 0.84, 9.96], [7.331, 5.355, 7.15], [2.187, 9.14, 14.624], [8.602, 1.874, 5.562], [3.973, 3.552, 9.878], [1.222, 7.476, 7.825], [6.362, 3.542, 5.501], [3.753, 7.246, 6.926], [2.174, 0.802, 6.716], [5.857, 6.499, 11.214], [5.979, 4.816, 6.431], [10.334, 9.829, 8.31], [5.356, 10.391, 7.6], [4.13, 4.898, 9.028], [1.809, 9.721, 6.687], [10.081, 6.704, 15.086], [3.451, 2.744, 11.204], [3.577, 0.885, 5.895], [0.671, 4.148, 15.342], [4.133, 3.097, 12.589], [10.424, 5.432, 15.969], [8.545, 7.534, 8.281], [7.6, 5.536, 21.899], [7.235, 4.504, 18.639], [2.348, 6.655, 22.196], [2.616, 6.804, 19.949], [5.941, 5.392, 15.913], [9.35, 1.403, 22.197], [1.042, 0.064, 17.994], [7.598, 8.062, 21.707], [0.283, 2.5, 17.75], [4.098, 4.071, 23.296], [4.09, 2.815, 21.712], [5.848, 8.028, 23.658], [2.348, 1.406, 22.197], [9.162, 6.848, 20.026], [5.85, 6.654, 22.19], [4.098, 9.32, 23.294], [2.351, 5.221, 23.725], [2.204, 1.495, 20.043], [8.936, 4.934, 16.492], [0.595, 8.061, 21.709], [8.241, 10.171, 14.802], [0.954, 0.162, 14.465], [3.967, 2.882, 19.581], [5.852, 5.22, 23.719], [0.596, 2.812, 21.714], [5.958, 9.267, 19.078], [7.664, 8.281, 19.59], [5.849, 1.404, 22.195], [9.349, 2.776, 23.667], [2.346, 8.028, 23.665], [5.848, 10.468, 23.722], [2.35, 10.47, 23.723], [4.098, 0.289, 21.903], [7.598, 2.812, 21.711], [7.562, 7.013, 17.908], [9.027, 5.639, 18.465], [7.701, 2.771, 19.542], [9.49, 0.442, 17.786], [4.256, 8.116, 19.592], [4.158, 6.989, 17.852], [6.825, 1.001, 15.06], [0.598, 9.317, 23.294], [7.599, 9.316, 23.292], [9.349, 10.466, 23.724], [4.527, 4.551, 18.778], [9.877, 9.673, 13.705], [5.858, 6.843, 20.039], [2.623, 5.667, 18.28], [9.405, 1.593, 20.024], [7.599, 0.287, 21.905], [1.789, 2.928, 16.456], [5.874, 5.825, 17.848], [9.348, 8.025, 23.662], [0.459, 2.93, 19.671], [7.862, 1.716, 17.88], [7.6, 4.07, 23.292], [5.79, 1.999, 19.895], [9.348, 5.219, 23.721], [3.345, 1.704, 17.93], [0.599, 4.068, 23.298], [4.458, 9.417, 16.059], [5.848, 2.779, 23.663], [3.332, 9.789, 19.083], [0.599, 0.285, 21.904], [0.601, 5.534, 21.905], [2.347, 2.779, 23.669], [9.351, 6.653, 22.192], [4.09, 8.064, 21.709], [9.873, 0.82, 15.706], [4.098, 5.538, 21.904], [8.963, 9.615, 19.152], [2.147, 4.03, 19.392], [3.031, 4.497, 16.562], [4.185, 5.042, 14.268], [7.741, 6.235, 14.591], [0.691, 5.547, 10.305], [8.378, 4.055, 8.938], [4.501, 1.262, 13.861], [5.885, 0.222, 17.182], [0.586, 5.79, 17.527], [7.754, 8.967, 10.42], [0.807, 1.055, 10.338], [5.824, 5.698, 12.608], [2.308, 1.57, 15.243], [0.394, 7.602, 13.236], [9.425, 4.143, 19.736], [8.482, 2.863, 15.405], [10.102, 2.572, 12.554]]}, "structure_after_r2SCAN": {"cell_angstrom": [10.5, 10.5, 29.0], "elements": "O O O O Si O O Si Si Si O O Si O O O O Si Si O O O O O Si Si O Si O O O O O Si Si Si O Si Si Si Si O O O O O O Si O O O O O O O O O O Si Si Si O O Si O O Si O O O Si O O O Hf O O Hf O O O Hf O O Hf O Hf Hf O O O O Hf Hf Hf O O O Hf Hf O O O O O O O Hf Hf Hf Hf O O Hf Hf O O O O Hf O O Hf Hf O Hf O Hf O O O Hf O O O O O O Hf O O O O O O La La La Na Na La O O O O O Na O Na O", "tags": "0100101111100111011011101001101010000000011100100110101000010000011011102121121212222122211211122112222222111111122211111211211212121212222212111111111111111111", "positions_angstrom": [[6.782, 2.084, 7.514], [9.845, 7.277, 10.589], [2.41, 1.189, 8.312], [6.141, 0.869, 5.275], [3.642, 8.588, 14.585], [6.708, 7.78, 6.543], [5.554, 8.025, 11.493], [2.28, 0.161, 18.454], [9.614, 4.04, 12.387], [5.917, 8.988, 12.739], [3.78, 7.01, 14.294], [4.824, 8.987, 5.396], [7.979, 6.825, 6.961], [6.799, 10.34, 12.246], [4.733, 6.014, 10.021], [8.412, 4.235, 13.434], [10.348, 5.186, 8.196], [2.241, 0.49, 9.743], [8.426, 7.535, 9.925], [9.706, 1.882, 7.917], [8.864, 0.793, 10.358], [4.485, 9.418, 13.367], [9.347, 4.132, 10.786], [5.014, 4.557, 7.712], [7.482, -0.029, 10.751], [10.426, 5.354, 6.581], [1.465, 5.712, 6.129], [0.814, 1.81, 11.705], [2.145, 9.4, 9.367], [2.702, 5.34, 8.407], [1.849, 3.058, 11.324], [10.083, 3.88, 6.024], [0.328, 5.12, 12.554], [9.359, 0.531, 8.751], [7.016, 2.098, 5.902], [4.957, 0.007, 6.003], [5.346, 5.989, 5.453], [6.513, 0.741, 8.371], [1.21, 9.049, 8.035], [5.143, 7.518, 6.063], [9.977, 2.309, 6.37], [7.288, 6.402, 10.33], [1.481, 0.668, 12.588], [8.004, 9.416, 16.484], [9.336, 6.486, 6.086], [7.905, 10.429, 8.39], [3.424, 1.082, 10.682], [2.366, 6.455, 7.28], [0.948, 1.643, 6.036], [6.936, 8.377, 13.853], [6.262, 0.811, 9.959], [7.331, 5.355, 7.15], [2.048, 8.918, 14.439], [8.602, 1.874, 5.562], [3.936, 3.549, 9.875], [1.222, 7.476, 7.825], [6.362, 3.542, 5.501], [3.753, 7.246, 6.926], [2.174, 0.802, 6.716], [5.871, 6.458, 11.161], [5.979, 4.816, 6.431], [10.334, 9.829, 8.31], [5.356, 10.391, 7.6], [4.13, 4.898, 9.028], [1.809, 9.721, 6.687], [9.999, 6.476, 14.986], [3.454, 2.671, 11.171], [3.577, 0.885, 5.895], [0.537, 3.869, 15.179], [4.183, 2.982, 12.539], [10.312, 5.159, 15.815], [8.545, 7.534, 8.281], [7.465, 5.163, 21.695], [7.124, 4.17, 18.45], [2.213, 6.282, 21.991], [2.487, 6.464, 19.77], [5.85, 5.12, 15.77], [9.215, 1.03, 21.992], [0.926, -0.279, 17.761], [7.463, 7.689, 21.502], [0.173, 2.172, 17.564], [3.963, 3.698, 23.091], [3.955, 2.442, 21.508], [5.713, 7.655, 23.454], [2.213, 1.033, 21.993], [9.031, 6.508, 19.845], [5.715, 6.281, 21.986], [3.962, 8.948, 23.089], [2.216, 4.848, 23.521], [2.07, 1.136, 19.831], [8.818, 4.669, 16.314], [0.46, 7.688, 21.505], [8.129, 10.022, 14.629], [0.821, -0.065, 14.283], [3.838, 2.531, 19.383], [5.716, 4.847, 23.515], [0.461, 2.439, 21.51], [5.833, 8.926, 18.931], [7.55, 7.942, 19.4], [5.714, 1.031, 21.991], [9.214, 2.403, 23.463], [2.211, 7.655, 23.461], [5.713, 10.095, 23.518], [2.214, 10.097, 23.519], [3.963, -0.084, 21.699], [7.463, 2.439, 21.507], [7.453, 6.689, 17.721], [8.91, 5.303, 18.296], [7.584, 2.443, 19.352], [9.376, 0.127, 17.609], [4.125, 7.79, 19.401], [4.03, 6.665, 17.674], [6.663, 0.797, 14.971], [0.463, 8.944, 23.09], [7.464, 8.943, 23.088], [9.214, 10.094, 23.519], [4.402, 4.199, 18.588], [9.741, 9.486, 13.493], [5.723, 6.481, 19.826], [2.507, 5.34, 18.111], [9.287, 1.245, 19.813], [7.464, -0.086, 21.701], [1.67, 2.658, 16.278], [5.756, 5.504, 17.724], [9.213, 7.652, 23.457], [0.339, 2.596, 19.48], [7.765, 1.42, 17.687], [7.465, 3.697, 23.088], [5.666, 1.651, 19.656], [9.212, 4.846, 23.517], [3.221, 1.378, 17.72], [0.464, 3.696, 23.094], [4.292, 9.188, 15.921], [5.712, 2.406, 23.459], [3.216, 9.464, 18.87], [0.464, -0.088, 21.7], [0.466, 5.161, 21.701], [2.212, 2.406, 23.464], [9.216, 6.28, 21.988], [3.955, 7.691, 21.505], [9.744, 0.603, 15.524], [3.963, 5.165, 21.7], [8.833, 9.281, 18.953], [2.027, 3.684, 19.199], [2.933, 4.212, 16.364], [4.121, 4.856, 14.18], [7.642, 6.077, 14.495], [0.683, 5.434, 10.303], [8.285, 4.075, 8.948], [4.478, 1.123, 13.797], [5.766, -0.061, 17.064], [0.477, 5.456, 17.374], [7.789, 8.932, 10.414], [0.781, 1.056, 10.227], [5.852, 5.648, 12.539], [2.186, 1.34, 15.04], [0.273, 7.435, 13.133], [9.303, 3.802, 19.557], [8.318, 2.648, 15.311], [10.093, 2.432, 12.538]]}, "run_times": ["melt and quench of 2 cells with the learned potential PET-MAD, 64 runs (160 atoms): 2,275 to 6,032 s each on 4 vCPUs (AMD EPYC, Intel Xeon).", "r²SCAN relaxation, 125 runs (160 atoms): 146 to 963 s each on 16 vCPUs (AMD EPYC, Intel Xeon).", "HSE06 single point, 4 runs (160 atoms): 442 to 851 s each on 16 vCPUs (AMD EPYC, Intel Xeon)."]}